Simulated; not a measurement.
{"material": "amorphous SiO₂/largely crystalline HfO₂ with an oxide layer of 50% Be and 50% Ce", "family": "dipole layers between amorphous silica and largely crystalline hafnia", "design": {"dopant": "Be", "codopant": "Ce", "share": 50}, "added_cations_1e14_per_cm2": {"Be": 3.63, "Ce": 3.63}, "method": "Learned potentials made this structure. NEP89 quenched the two films, and PET-MAD relaxed them, and then, with every mass set to 25 u, melted the middle of the stack at 5000 K, held it at 3200 K for 4.5 ps, cooled it to 1400 K in 9 ps and then to 100 K, and relaxed it. r²SCAN at 500 eV (PAW, Γ point, dipole correction) then relaxed it for up to 12 steps, towards 0.12 eV/Å. Atoms tagged 0 stayed where the potentials put them, and those tagged 2 moved as one body. The undoped stacks' and crystalline oxides' values were calculated beforehand in the DFT code, with the same PAW files. A threshold shift is the vacuum step of a blank, which is the same stack with a layer of HfO₂, less this stack's.", "check_against_measurements": "This method missed its check: for six elements, differences between mean shifts were 0.32 V off, where 0.25 was allowed and predicting no change gives 0.44. That supports a large change's direction, and not its size. The other quantities are unchecked. No measured shift was compared for Be. No measured shift was compared for Ce.", "limits": "There is no silicon channel, gate metal or fixed charge, and the layer was put at the interface by hand. The potentials have no explicit long-range electrostatics. PET-MAD's energies favour large dipoles more than r²SCAN's do, so it probably exaggerates differences between layers. The slab's free faces can set its gap. The melt's height is fixed by an assumed volume for each oxide, which the added thickness mostly repeats.", "note": "This is one small glass. Its step scatters from glass to glass by 0.6 to 1.2 V, depending on the layer, so only the mean of many is a prediction. A state's shares are as the DFT code divides it among the atoms, and another division would give other shares.", "zero_of_the_shifts": "The blank only adds HfO₂ to HfO₂, which should shift nothing, yet its vacuum step lies 0.26 ± 0.05 V from that of the stack with no layer, for an unknown cause. So the zero of these shifts is unsure by about that much, and those from the blank were mostly more negative than the measured ones.", "threshold_shift_of_all_cells_V": {"mean": -0.338, "standard_error": 0.061, "cells": 125, "mean_from_the_stack_with_no_layer": -0.088}, "r2SCAN": {"vacuum_step_hafnia_less_silica_eV": -0.836, "slab_gap_eV": 1.832, "highest_filled_state_shares": {"O": 0.94, "Si": 0.02, "Hf": 0.02, "Be": 0.01, "Ce": 0.01}, "lowest_empty_state_shares": {"O": 0.04, "Si": 0.0, "Hf": 0.0, "Be": 0.0, "Ce": 0.95}, "threshold_shift_V": -0.581, "largest_force_left_eV_per_angstrom": 0.1, "dopants": {"Be": {"effective_coordination_number": 3.67, "oxygen_bond_angstrom": 1.623, "share_of_its_oxygens_on_Si": 0.29, "share_of_its_oxygens_on_Hf": 0.86}, "Ce": {"effective_coordination_number": 5.25, "oxygen_bond_angstrom": 2.248, "share_of_its_oxygens_on_Si": 0.56, "share_of_its_oxygens_on_Hf": 0.39}}, "Si_O_Si_bridges": 39, "oxygens_on_one_Si": 18, "O_O_bonds": 0}, "structure_from_the_learned_potentials": {"cell_angstrom": [10.5, 10.5, 29.0], "elements": "O O O O O O Si O O O O O Si Si O O Si O O Si O O Si Si O O O Si O Si Si O O O O O Si O O O Si O O Si Si Si O Si Si Si Si Si O O Si Si O O O O O Si O O Si O O O O O O O Hf O Hf Hf O Hf Hf Hf O Hf O O O O O O O Hf Hf O Hf Hf O O O O Hf O O O Hf O O O O Hf O O O O O Hf O O O Hf Hf Hf O Hf O O O Hf Hf O O O O O O O O O O Hf Hf O O O Hf O O Be O O Ce Be O O O O O O Be O Ce O Ce O Ce Be", "tags": "11011101000011110100001111110101011001101010001011111001111110011000000121112121222212212121211121221121211211122111211112222122112212222121112211111111111111111111", "positions_angstrom": [[1.198, 6.174, 15.114], [2.75, 1.314, 15.473], [5.738, 10.232, 6.473], [7.527, 6.168, 11.536], [1.663, 2.005, 12.308], [4.965, 2.435, 9.59], [6.43, 6.566, 7.702], [3.166, 7.554, 11.708], [1.25, 0.537, 7.587], [0.655, 1.933, 5.466], [3.642, 8.702, 6.912], [6.142, 5.999, 9.223], [3.311, 8.185, 16.667], [6.3, 5.537, 10.742], [10.052, 1.366, 9.281], [7.801, 2.584, 13.917], [0.728, 7.141, 8.103], [2.27, 1.894, 9.597], [9.621, 7.134, 5.556], [8.644, 1.46, 8.441], [10.139, 5.967, 7.86], [3.02, 0.403, 5.794], [4.27, 6.695, 12.524], [4.328, 1.534, 15.287], [2.957, 7.056, 17.82], [7.696, 9.441, 13.01], [6.636, 3.934, 10.995], [2.221, 5.208, 14.271], [0.461, 9.756, 5.361], [0.979, 9.381, 14.995], [0.999, 1.764, 8.623], [4.859, 5.654, 11.452], [2.16, 6.698, 7.45], [1.248, 7.274, 9.654], [10.164, 0.123, 12.156], [4.944, 6.432, 6.987], [1.363, 0.512, 5.97], [7.634, 2.345, 9.328], [2.241, 9.494, 10.345], [7.773, 0.113, 8.215], [6.408, 2.486, 10.339], [8.379, 9.39, 6.044], [1.972, 8.907, 16.168], [7.14, 9.61, 7.101], [4.124, 10.233, 6.851], [3.674, 7.267, 7.622], [4.685, 1.746, 13.68], [10.28, 2.947, 6.451], [2.665, 7.936, 10.206], [10.131, 6.676, 15.012], [6.318, 8.844, 13.559], [5.067, 0.849, 12.397], [7.148, 4.432, 17.836], [0.056, 8.493, 7.507], [9.87, 8.713, 6.054], [3.792, 1.314, 9.647], [5.257, 0.408, 16.039], [6.592, 8.645, 15.174], [6.901, 5.127, 14.782], [0.098, 6.893, 18.215], [5.178, 9.875, 13.01], [9.252, 5.818, 6.504], [8.962, 2.128, 6.989], [9.166, 6.118, 16.182], [0.696, 3.196, 12.785], [9.746, 4.379, 5.86], [3.961, 7.389, 9.218], [6.796, 8.162, 7.765], [7.65, 5.815, 6.909], [4.055, 0.388, 8.345], [0.745, 3.134, 7.766], [3.901, 0.762, 11.219], [5.217, 6.717, 22.109], [6.821, 1.764, 17.997], [5.14, 0.416, 18.322], [1.688, 5.526, 18.449], [5.216, 2.833, 23.582], [8.84, 5.748, 18.171], [3.466, 4.129, 23.212], [1.593, 0.057, 11.967], [1.717, 2.834, 23.585], [6.968, 9.38, 23.21], [10.467, 0.35, 21.824], [6.966, 2.879, 21.628], [9.864, 3.502, 11.92], [5.219, 8.085, 23.58], [5.216, 0.025, 23.634], [4.038, 9.197, 17.724], [3.465, 2.878, 21.627], [6.088, 6.645, 15.845], [3.467, 9.379, 23.21], [5.237, 9.559, 19.828], [6.964, 4.129, 23.212], [10.464, 2.977, 19.503], [4.922, 5.32, 16.819], [3.544, 5.964, 13.744], [3.467, 0.351, 21.82], [0.368, 1.3, 18.098], [8.715, 6.715, 22.11], [10.47, 8.13, 21.624], [1.672, 1.709, 20.085], [8.714, 1.702, 19.814], [10.467, 9.377, 23.211], [0.124, 4.32, 17.879], [3.468, 5.602, 21.823], [6.84, 9.716, 17.786], [4.848, 2.9, 16.027], [1.716, 6.715, 22.108], [6.367, 1.4, 11.566], [8.798, 4.265, 19.698], [5.223, 1.745, 19.983], [8.717, 8.084, 23.581], [8.716, 0.026, 23.639], [6.846, 8.232, 19.338], [3.252, 1.252, 18.311], [1.75, 9.552, 19.32], [10.468, 2.877, 21.63], [8.653, 0.688, 17.796], [0.102, 8.373, 19.54], [3.421, 2.958, 19.499], [2.657, 4.098, 15.34], [5.218, 1.466, 22.109], [3.468, 8.128, 21.625], [1.716, 5.275, 23.635], [5.216, 5.275, 23.637], [7.015, 3.125, 19.526], [1.717, 1.465, 22.112], [8.718, 2.834, 23.585], [0.192, 0.268, 15.328], [7.026, 6.987, 17.685], [8.713, 5.275, 23.638], [6.965, 5.601, 21.822], [1.848, 6.97, 20.046], [6.97, 8.13, 21.624], [1.716, 8.084, 23.579], [6.969, 0.353, 21.822], [1.718, 0.025, 23.637], [3.536, 8.255, 19.529], [10.466, 4.129, 23.214], [1.815, 9.529, 13.612], [5.225, 7.042, 19.875], [8.587, 7.064, 19.872], [8.719, 1.467, 22.113], [10.464, 5.602, 21.824], [10.243, 8.309, 14.928], [1.778, 0.636, 18.895], [0.09, 2.82, 14.281], [7.908, 0.398, 15.825], [8.292, 4.652, 12.893], [6.64, 9.957, 16.123], [5.599, 7.421, 13.171], [1.543, 4.571, 12.954], [9.542, 6.126, 13.619], [1.698, 4.216, 19.95], [9.179, 9.54, 18.883], [4.312, 7.603, 15.61], [3.855, 4.139, 16.429], [2.934, 3.983, 17.775], [7.179, 3.058, 15.906], [9.067, 2.496, 16.786], [8.915, 0.57, 13.764], [5.184, 4.163, 19.35], [1.02, 2.364, 16.157], [5.639, 4.952, 18.111]]}, "structure_after_r2SCAN": {"cell_angstrom": [10.5, 10.5, 29.0], "elements": "O O O O O O Si O O O O O Si Si O O Si O O Si O O Si Si O O O Si O Si Si O O O O O Si O O O Si O O Si Si Si O Si Si Si Si Si O O Si Si O O O O O Si O O Si O O O O O O O Hf O Hf Hf O Hf Hf Hf O Hf O O O O O O O Hf Hf O Hf Hf O O O O Hf O O O Hf O O O O Hf O O O O O Hf O O O Hf Hf Hf O Hf O O O Hf Hf O O O O O O O O O O Hf Hf O O O Hf O O Be O O Ce Be O O O O O O Be O Ce O Ce O Ce Be", "tags": "11011101000011110100001111110101011001101010001011111001111110011000000121112121222212212121211121221121211211122111211112222122112212222121112211111111111111111111", "positions_angstrom": [[1.26, 6.233, 15.068], [2.827, 1.365, 15.431], [5.738, 10.232, 6.473], [7.558, 6.221, 11.488], [1.736, 2.087, 12.228], [4.967, 2.474, 9.556], [6.43, 6.566, 7.702], [3.196, 7.605, 11.695], [1.25, 0.537, 7.587], [0.655, 1.933, 5.466], [3.642, 8.702, 6.912], [6.142, 5.999, 9.223], [3.459, 8.313, 16.582], [6.318, 5.568, 10.742], [10.053, 1.36, 9.278], [7.881, 2.634, 13.818], [0.728, 7.141, 8.103], [2.28, 1.894, 9.583], [9.621, 7.134, 5.556], [8.644, 1.46, 8.441], [10.139, 5.967, 7.86], [3.02, 0.403, 5.794], [4.326, 6.779, 12.507], [4.396, 1.603, 15.238], [3.085, 7.191, 17.729], [7.754, 9.527, 12.893], [6.65, 3.968, 10.976], [2.299, 5.291, 14.218], [0.461, 9.756, 5.361], [1.114, 9.505, 14.9], [0.999, 1.764, 8.623], [4.891, 5.693, 11.469], [2.16, 6.698, 7.45], [1.247, 7.282, 9.656], [10.239, 0.175, 12.1], [4.944, 6.432, 6.987], [1.363, 0.512, 5.97], [7.641, 2.379, 9.299], [2.275, 9.516, 10.274], [7.773, 0.113, 8.215], [6.413, 2.53, 10.305], [8.379, 9.39, 6.044], [2.105, 8.992, 16.055], [7.14, 9.61, 7.101], [4.124, 10.233, 6.851], [3.674, 7.267, 7.622], [4.739, 1.837, 13.628], [10.28, 2.947, 6.451], [2.67, 7.948, 10.192], [10.22, 6.802, 14.898], [6.402, 8.925, 13.49], [5.096, 0.905, 12.367], [7.306, 4.53, 17.697], [0.056, 8.493, 7.507], [9.87, 8.713, 6.054], [3.81, 1.336, 9.627], [5.378, 0.499, 15.954], [6.743, 8.73, 15.094], [7.046, 5.188, 14.68], [0.213, 7.028, 18.126], [5.232, 9.948, 13.006], [9.252, 5.818, 6.504], [8.962, 2.128, 6.989], [9.218, 6.332, 16.078], [0.795, 3.308, 12.67], [9.746, 4.379, 5.86], [3.961, 7.389, 9.218], [6.796, 8.162, 7.765], [7.65, 5.815, 6.909], [4.055, 0.388, 8.345], [0.745, 3.134, 7.766], [3.924, 0.786, 11.196], [5.34, 6.893, 22.021], [6.952, 1.891, 17.898], [5.273, 0.557, 18.247], [1.801, 5.674, 18.357], [5.339, 3.009, 23.494], [8.951, 5.907, 18.086], [3.589, 4.305, 23.124], [1.657, 0.143, 11.866], [1.84, 3.01, 23.497], [7.091, 9.556, 23.122], [10.59, 0.527, 21.736], [7.089, 3.056, 21.54], [10.001, 3.627, 11.756], [5.342, 8.262, 23.492], [5.339, 0.202, 23.546], [4.16, 9.339, 17.639], [3.587, 3.055, 21.54], [6.248, 6.733, 15.75], [3.59, 9.556, 23.122], [5.34, 9.714, 19.754], [7.087, 4.306, 23.124], [10.6, 3.146, 19.424], [5.071, 5.392, 16.668], [3.626, 6.08, 13.759], [3.59, 0.528, 21.732], [0.502, 1.487, 18.013], [8.837, 6.892, 22.022], [10.593, 8.306, 21.536], [1.798, 1.875, 19.993], [8.841, 1.861, 19.706], [10.59, 9.553, 23.123], [0.235, 4.458, 17.781], [3.591, 5.778, 21.735], [6.967, 9.821, 17.72], [4.913, 2.964, 15.983], [1.839, 6.892, 22.02], [6.383, 1.433, 11.513], [8.916, 4.432, 19.61], [5.37, 1.913, 19.894], [8.84, 8.261, 23.493], [8.839, 0.202, 23.551], [6.916, 8.348, 19.268], [3.397, 1.396, 18.253], [1.874, 9.714, 19.231], [10.59, 3.053, 21.542], [8.785, 0.829, 17.701], [0.236, 8.517, 19.448], [3.562, 3.116, 19.411], [2.735, 4.165, 15.271], [5.341, 1.642, 22.022], [3.591, 8.305, 21.538], [1.839, 5.451, 23.547], [5.339, 5.452, 23.549], [7.145, 3.27, 19.428], [1.839, 1.642, 22.024], [8.841, 3.011, 23.497], [0.296, 0.374, 15.252], [7.084, 7.071, 17.628], [8.836, 5.452, 23.55], [7.088, 5.778, 21.734], [1.967, 7.133, 19.951], [7.093, 8.306, 21.537], [1.839, 8.26, 23.491], [7.092, 0.53, 21.734], [1.84, 0.201, 23.55], [3.633, 8.417, 19.447], [10.588, 4.306, 23.126], [1.95, 9.677, 13.521], [5.319, 7.189, 19.801], [8.703, 7.248, 19.768], [8.841, 1.643, 22.025], [10.587, 5.778, 21.736], [10.383, 8.428, 14.776], [1.915, 0.796, 18.812], [0.146, 2.96, 14.151], [8.01, 0.48, 15.738], [8.422, 4.719, 12.785], [6.759, 10.04, 16.058], [5.681, 7.504, 13.104], [1.673, 4.666, 12.869], [9.67, 6.213, 13.507], [1.813, 4.387, 19.868], [9.403, 9.712, 18.712], [4.487, 7.731, 15.552], [3.955, 4.23, 16.353], [3.067, 4.141, 17.708], [7.247, 3.156, 15.789], [9.203, 2.576, 16.59], [8.992, 0.631, 13.704], [5.333, 4.321, 19.227], [1.074, 2.484, 16.048], [5.797, 5.075, 17.972]]}, "run_times": ["melt and quench of 2 cells with the learned potential PET-MAD, 64 runs (164 atoms): 2,115 to 5,025 s each on 4 vCPUs (AMD EPYC, Intel Xeon).", "r²SCAN relaxation, 128 runs (164 atoms): 393 to 2,494 s each on 16 vCPUs (AMD EPYC, Intel Xeon).", "HSE06 single point, 4 runs (164 atoms): 397 to 763 s each on 16 vCPUs (AMD EPYC)."]}